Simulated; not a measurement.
{"formula": "VB2O4", "space_group": "C2/c", "property": "orbital make-up of the electronic states", "method": {"name": "r²SCAN+U (U = 1 eV on V), with Löwdin's projections of the states", "program": "our DFT code", "known_error": "In our tests on eleven compounds of Cr to Ni, VASP's U, which acts on other orbitals than our DFT code's, gave the d states 1 to 9 points more of the valence edge, in one made the lowest empty state another band's, and moved the d states' centre up by up to 0.4 eV and the anion's p down by up to 0.6 in the five where those were compared, while another choice of orbitals often changes a share by 10 to 60% of itself."}, "notes": ["Our DFT code projects the states on free atoms' orbitals, made orthogonal by Löwdin's method, and our own script averages over energy, so counts and shares are approximate.", "A shell's centre is the mean energy of the middle 80% of its filled states, over all its element's atoms, and its marks are the means around their 10% and 90% points. Its count includes its share of the bonds, so a formally empty shell has one too.", "Energies are from the valence-band top, and states are counted down to −12 eV. A shell may have gaps between its marks, so its centre is a mean and needn't be a level. Weight in a distant band can pull a mark far out, and the centre too.", "The U lowers the filled states of the shell that it acts on and raises the empty ones, so these figures depend on its size.", "The shares of the highest filled and the lowest empty state are means over any states that are degenerate with them. Those within 0.3 eV can differ, since a flatter band nearby can outweigh that state.", "The rest of the states lies in shells that aren't named, such as most elements' outer s, or in no orbital, as between the atoms. Most metals' empty p shells aren't projected on, so their neighbours' counts and shares take in part of that weight.", "The remaining notes are on the crystal's structure and ground state.", "In our tests on oxides, the gap in r²SCAN with a U missed measured ones by 0.5 eV on average, and was about as often too wide as too narrow.", "r²SCAN+U can choose the wrong magnetic order, or give one to a crystal that really has none."], "caution": "Some of these results are doubtful; see the notes after them.", "structure": {"cell": {"a": 9.576, "b": 5.574, "c": 4.443, "beta": 108.67}, "sites": [["V", "4e", 0, 0.1413, 0.25], ["B", "8f", 0.1864, 0.3928, 0.8752], ["O", "8f", 0.1389, 0.4128, 0.5334], ["O", "8f", 0.1481, 0.1508, 0.9797]], "relaxed_in": "r²SCAN+U (U = 1 eV on V)", "starting_structure": "a calculated one from the Open Quantum Materials Database"}, "values": {"filled_shells": {"V 3d": {"electrons_per_atom": 3.5, "centre_eV": -0.9, "lower_mark_eV": -5.8, "upper_mark_eV": -0.1}, "B 2p": {"electrons_per_atom": 1.0, "centre_eV": -8.12, "lower_mark_eV": -10.1, "upper_mark_eV": -5.3}, "O 2p": {"electrons_per_atom": 4.9, "centre_eV": -6.1, "lower_mark_eV": -9.9, "upper_mark_eV": -3.4}}, "shares_within_0.3_eV_of_the_valence_band_top_percent": {"V 3d": 90, "O 2p": 8, "B 2p": 1, "the rest": 1}, "shares_within_0.3_eV_of_the_conduction_band_bottom_percent": {"V 3d": 84, "O 2p": 7, "B 2p": 3, "the rest": 7}, "shares_of_the_highest_filled_state_percent": {"V 3d": 85, "O 2p": 14, "the rest": 1}, "shares_of_the_lowest_empty_state_percent": {"V 3d": 84, "O 2p": 5, "B 2p": 3, "the rest": 8}}, "ground_state": {"method": "r²SCAN+U", "program": "our DFT code", "energy_above_hull_meV_per_atom": 0, "magnetic_order": "antiferromagnetic"}, "notes_on_the_results": {"notes": ["What a shell has below the lowest energy that is counted, as in the 2s bands of N, O and F, is left out, so its count can be short. That limit may run through a band here, so the marks and centres of B 2p may depend on it."]}, "run_times": {"this_property": ["Our DFT code, r²SCAN+U single point with density of states (28 atoms, 90 k-points, 780-point k-mesh for the density of states, spin-polarised): 75 s on 16 vCPUs (AMD EPYC)."]}}